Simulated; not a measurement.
{"formula": "AgBiSnSe4", "space_group": "Imma", "property": "plasma frequency and Fermi velocity", "method": {"name": "r²SCAN+rVV10", "program": "The DFT code and BoltzTraP2 26.3.1", "known_error": "In our tests on 28 metals, its plasma frequencies missed the measured ones by 13% in the median and were mostly too high, most of all in the magnets Fe and FeSn, at 1.7 and 2.6 times the measured."}, "notes": ["BoltzTraP2 interpolated the bands from 621 irreducible k-points. The sums over the Fermi surface are at 300 K, without spin–orbit coupling. The plasma frequency is Drude's, unscreened. All electrons are taken to have one mean free path λ, which isn't calculated. Correlations that make electrons heavier are left out.", "The remaining notes are on the crystal's structure and ground state.", "r²SCAN+rVV10 puts Cu's and Ag's filled d levels too high, so such a compound's gap is typically 0.6 to 1.1 eV too narrow, and can close."], "caution": "Some of these results are doubtful; see the notes after them.", "structure": {"cell": {"a": 8.159, "b": 8.252, "c": 11.492}, "sites": [["Ag", "4e", 0, 0.25, 0.6268], ["Bi", "4a", 0, 0, 0], ["Sn", "4c", 0.25, 0.25, 0.25], ["Se", "8h", 0, 0.023, 0.2544], ["Se", "8i", 0.2501, 0.25, 0.0164]], "relaxed_in": "r²SCAN+rVV10", "starting_structure": "a calculated one from the Alexandria database"}, "values": {"plasma_frequency_eV": 0.38, "rms_fermi_velocity_1e5_m_per_s": 2.13, "resistivity_times_mean_free_path_1e-16_ohm_m2": 894, "lowest_plasma_frequency_eV": 0.32, "highest_plasma_frequency_eV": 0.43, "resistivity_times_mean_free_path_along_best_axis_1e-16_ohm_m2": 759, "resistivity_times_mean_free_path_along_worst_axis_1e-16_ohm_m2": null}, "ground_state": {"method": "r²SCAN+rVV10", "program": "dft", "energy_above_hull_meV_per_atom": 39, "magnetic_order": "none"}, "notes_on_the_results": {"notes": ["The plasma frequency is 0.43 eV along b, 0.39 along c and 0.32 along a, with a root mean square of 0.38. On their own k-mesh, these sums have 0.034 states per eV and atom at the Fermi level.", "The resistivity times λ is 759 × 10⁻¹⁶ Ω m² along b, 768 along c and 1400 along a, with a harmonic mean of 894. A product of over 999 isn't given as a value, since it is only rough, and the k-mesh's noise can make it far too low.", "In this method it has few carriers, whose number rests on a slight overlap of the bands, so these figures are only rough."]}, "run_times": {"this_property": ["r²SCAN+rVV10 single point with band energies, 7 runs (14 atoms, 5×5×5 k-mesh): from 19 s (bands at 38 k-points) to 66 s (bands at 621 k-points) on 16 vCPUs (AMD EPYC), summing to 4.2 min.", "BoltzTraP2, band interpolation and Boltzmann transport, 4 runs (14 atoms, 4 bands): from 2 s (38 irreducible k-points) to 3 s (621 irreducible k-points) on 4 vCPUs (AMD EPYC), summing to 10 s.", "Together these used 67 vCPU-minutes."]}}